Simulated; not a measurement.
{"formula": "YAl3N4", "space_group": "Cm", "property": "Bader charges", "method": {"name": "r²SCAN, with Bader's analysis of the density", "program": "our DFT code", "known_error": "In our tests on over 100 crystals, our DFT code's and VASP's mean charges of an element differed by 0.01 e in the median, and by about 0.3 e at most, in perchlorates, where our DFT code's match a calculation with all the electrons."}, "notes": ["Sites are numbered by element in the order of the structure's list, and are given only where an element's atoms differ by 0.05 e or more.", "A Bader charge is not an oxidation state: in a salt it's usually smaller, and in an alloy it also counts how the atoms share the space.", "Our own script averages the atoms' charges, and gives any maximum of the density on a bond between two like atoms of a non-metal or metalloid to those atoms.", "The remaining notes are on the crystal's structure and ground state.", "The gap in r²SCAN is typically 20 to 30% too narrow, by our tests."], "values": {"mean_charges_e": {"Y": 1.93, "Al": 2.46, "N": -2.33}, "charges_of_unlike_sites_e": {"N1": -2.36, "N2": -2.45, "N3": -2.16, "N4": -2.34}, "mean_basin_volumes_Å3": {"Y": 13.2, "Al": 4.2, "N": 18.0}}, "structure": {"cell": {"a": 11.845, "b": 3.27, "c": 5.734, "beta": 118.32}, "sites": [["Y", "2a", 0, 0, 0], ["Al", "2a", 0.236, 0, 0.8851], ["Al", "2a", 0.4981, 0, 0.4855], ["Al", "2a", 0.7509, 0, 0.4139], ["N", "2a", 0.0531, 0, 0.6809], ["N", "2a", 0.3038, 0, 0.2897], ["N", "2a", 0.5733, 0, 0.2668], ["N", "2a", 0.7878, 0, 0.784]], "relaxed_in": "r²SCAN", "starting_structure": "an ordered model of a disordered alloy, made by putting other elements into a structure from the Materials Project or the Crystallography Open Database and relaxing it with the learned potential PET-OMat"}, "ground_state": {"method": "r²SCAN", "program": "our DFT code", "energy_above_hull_meV_per_atom": 276, "magnetic_order": "none"}, "run_times": {"this_property": ["Our DFT code, r²SCAN single point with Bader charges (8 atoms, 384 k-points): 13 s on 4 vCPUs (AMD EPYC)."]}}